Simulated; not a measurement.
{"title": "Pb in place of Ge, by its depth in Cl-covered Ge(001)-2×1", "sort": "surface segregation", "process": "epitaxy on Ge from the vapour, or its doping, pretreatment or contamination", "equation": "Pb (deep) + Ge (shallow) → Pb (shallow) + Ge (deep)", "surface": "Cl-covered Ge(001)-2×1: rows of dimers, four to a cell. Each dangling bond bears Cl.", "series": [{"series": "surface segregation, as the dopant changes (crystal: Ge; face: (001)-2×1; cover: Cl; in a cell of four dimers)", "what_changes": "the dopant", "here": "Pb"}, {"series": "surface segregation, as the crystal changes (dopant: Pb; face: (001)-2×1; cover: Cl)", "what_changes": "the crystal", "here": "Ge, in a cell of four dimers"}, {"series": "surface segregation, as the cover changes (dopant: Pb; crystal: Ge; face: (001)-2×1; in a cell of four dimers)", "what_changes": "the cover", "here": "Cl"}, {"series": "surface segregation, as the face changes (dopant: Pb; crystal: Ge; cover: Cl)", "what_changes": "the face", "here": "(001)-2×1, in a cell of four dimers"}], "method": {"slab": "The slab has 14 atomic layers, and was built at the bulk's r²SCAN+rVV10 lattice constants. Its lowest two layers are held, as is the underside's ending of H. The top's reconstruction and cover were chosen, and weren't tested against others. The dopant was relaxed from the lattice's sites. No other form, such as an interstitial, was searched for. For this record DFT relaxed all but the 32 held atoms of the slab's 136 (PbGe₁₁₁H₁₆Cl₈), in a periodic cell of 11.31 by 11.31 Å at 90° (1.28 nm²) that is 35 Å high.", "dft": "Plane-wave PAW DFT in our DFT code, with a cutoff of 510 eV (around which the plane waves fade out), a 2×2 mesh of k-points shifted from Γ by 0.5 and 0.5 of a step, Gaussian smearing of 0.02 eV and a dipole correction. Structures were converged on r²SCAN+rVV10's own forces, to 0.03 eV/Å unless a doubt says otherwise, by our optimiser, in which a learned potential only chooses the next point. Each energy is then a single point with a search for lower electronic states, magnetic ones included. The values in HSE06-D3(BJ), rev-vdW-DF2 and RPBE are such single points on r²SCAN+rVV10's structures, and not those methods' own minima or saddles. RPBE has no dispersion term, so can put a state that dispersion binds, as it does a large adsorbed molecule, far too high.", "search": "Each slab was relaxed by DFT from the built lattice, with no search for rebuilt forms, so a lower form may exist."}, "known_errors": ["This sort of step missed our check against measurements. Against 6 measured segregation enthalpies on Si(001) and Ge(001), r²SCAN+rVV10 was off by 0.29 eV on average (53% of their mean size), and too low in 4. On the same structures the error was 0.30 eV (53%) in HSE06-D3(BJ), 0.26 eV (47%) in rev-vdW-DF2, 0.28 eV (51%) in RPBE. Of 9 differences over 0.3 eV between those cases, r²SCAN+rVV10 had the right sign in 8, and was off by 0.39 eV (72%) on average. The references are all one laboratory's, from growth that may not have reached equilibrium, and no compound was checked.", "On our structures, mostly of non-metals, VASP's single points repeated 133 of r²SCAN+rVV10's barriers to 0.008 eV on average (1% of their mean size), and 159 reaction energies to 0.012 eV (1%). A finer k-mesh moved such values by under 0.01 eV on average (under 1%), and by 0.17 eV at most.", "Segregation energies can depend more on the k-mesh than that average, where the dopant gives a carrier. A dopant can also give its carrier to the surface's own states, and its energy then needn't have levelled off by the deep reference's layer.", "Energies are electronic ones, extrapolated to no smearing, with no zero-point, thermal or entropy terms and no spin–orbit coupling. They hold for this slab and coverage, and the slab's size wasn't varied for this case."], "values": [{"quantity": "segregation energy to the top atomic layer", "definition": "The neutral slab's energy with the Pb atom there, less that with it in the ninth atomic layer, so it's negative where the shallower site is favoured. There is one Pb atom to 128 Å² of the face, so neither state is the dilute bulk's. In a covered site the Pb atom starts bonded to that site's Cl.", "eV": {"r²SCAN+rVV10": -0.2, "HSE06-D3(BJ)": -0.1, "rev-vdW-DF2": -0.23, "RPBE": -0.25}, "agreement": "The slab's 3 methods with dispersion agree on the sign, and span 0.13 eV, or 65% of r²SCAN+rVV10's value. RPBE, without dispersion, has the same sign as r²SCAN+rVV10."}, {"quantity": "segregation energy to the second atomic layer", "definition": "As for the value before, at this site.", "eV": {"r²SCAN+rVV10": -0.16, "HSE06-D3(BJ)": -0.11, "rev-vdW-DF2": -0.16, "RPBE": -0.12}, "agreement": "The slab's 3 methods with dispersion agree on the sign, and span 0.05 eV, or 31% of r²SCAN+rVV10's value. RPBE, without dispersion, has the same sign as r²SCAN+rVV10."}, {"quantity": "segregation energy to the third atomic layer (between the dimer rows)", "definition": "As for the value before, at this site.", "eV": {"r²SCAN+rVV10": -0.23, "HSE06-D3(BJ)": -0.21, "rev-vdW-DF2": -0.19, "RPBE": -0.18}, "agreement": "The slab's 3 methods with dispersion agree on the sign, and span 0.04 eV, or 17% of r²SCAN+rVV10's value. RPBE, without dispersion, has the same sign as r²SCAN+rVV10."}, {"quantity": "segregation energy to the third atomic layer (under a dimer row)", "definition": "As for the value before, at this site.", "eV": {"r²SCAN+rVV10": 0.03, "HSE06-D3(BJ)": 0.07, "rev-vdW-DF2": -0.01, "RPBE": 0.02}, "agreement": "The slab's 3 methods with dispersion lie on both sides of zero, and span 0.08 eV."}, {"quantity": "segregation energy to the fourth atomic layer (between the dimer rows)", "definition": "As for the value before, at this site.", "eV": {"r²SCAN+rVV10": -0.17, "HSE06-D3(BJ)": -0.16, "rev-vdW-DF2": -0.15, "RPBE": -0.15}, "agreement": "The slab's 3 methods with dispersion agree on the sign, and span 0.02 eV, or 12% of r²SCAN+rVV10's value. RPBE, without dispersion, has the same sign as r²SCAN+rVV10."}, {"quantity": "segregation energy to the fourth atomic layer (under a dimer row)", "definition": "As for the value before, at this site.", "eV": {"r²SCAN+rVV10": 0.12, "HSE06-D3(BJ)": 0.13, "rev-vdW-DF2": 0.09, "RPBE": 0.1}, "agreement": "The slab's 3 methods with dispersion agree on the sign, and span 0.04 eV, or 33% of r²SCAN+rVV10's value. RPBE, without dispersion, has the same sign as r²SCAN+rVV10."}, {"quantity": "segregation energy to the sixth atomic layer", "definition": "As for the value before, at this site.", "eV": {"r²SCAN+rVV10": -0.01, "HSE06-D3(BJ)": -0.01, "rev-vdW-DF2": -0.02, "RPBE": -0.02}, "agreement": "The slab's 3 methods with dispersion agree on the sign, and span 0.01 eV."}], "states": {"about": "All of these are r²SCAN+rVV10's, unless a key names another method. An atom's number is its place in the cell, and a bonded neighbour is any atom within about 1.3 times the sum of the covalent radii, which at a saddle can be a mere contact. Bader's charges are left out where their basins were doubtful, and on a slab with covalent bonds between like atoms, where their signs can mislead. Löwdin's are on another scale, and are too positive by the electrons that their orbitals miss, as their mean shows. A slab's gap and edges are those of the whole thin slab at its k-points, surface states and underside included, so they aren't the material's own. Those points omit Γ, so they can overstate even the slab's gap, and serve only to compare states. The dipole is the whole cell's, and is positive where its positive end is on top.", "each": [{"state": "Pb in the top atomic layer", "formula": "PbGe₁₁₁H₁₆Cl₈", "forms_relaxed_by_dft": 1, "bonded_neighbours_Å": {"Pb6": "Cl135 2.43, Ge12 2.69, Ge13 2.69, Ge8 2.76"}, "loewdin_charges_e": {"Pb6": 0.5, "mean of all atoms": 0.03}, "gap_eV": {"r²SCAN+rVV10": 0.88, "HSE06-D3(BJ)": 1.24}, "band_edges_from_the_vacuum_eV": {"r²SCAN+rVV10": {"highest_filled": -6.25, "lowest_empty": -5.37}, "HSE06-D3(BJ)": {"highest_filled": -6.48, "lowest_empty": -5.24}}, "dipole_e_Å": -1.12, "positions_Å": "Pb6 6.18 6.18 25.51; Ge8 8.12 8.12 25.30; Ge12 7.18 4.21 23.97; Ge13 4.21 7.18 23.97; Cl135 5.58 5.58 27.79"}, {"state": "Pb in the second atomic layer", "formula": "PbGe₁₁₁H₁₆Cl₈", "forms_relaxed_by_dft": 1, "bonded_neighbours_Å": {"Pb12": "Ge4 2.66, Ge6 2.66, Ge20 2.67, Ge22 2.73"}, "loewdin_charges_e": {"Pb12": 0.17, "mean of all atoms": 0.03}, "gap_eV": {"r²SCAN+rVV10": 0.94, "HSE06-D3(BJ)": 1.3}, "band_edges_from_the_vacuum_eV": {"r²SCAN+rVV10": {"highest_filled": -6.11, "lowest_empty": -5.18}, "HSE06-D3(BJ)": {"highest_filled": -6.34, "lowest_empty": -5.04}}, "dipole_e_Å": -1.01, "positions_Å": "Ge4 9.23 3.30 25.43; Ge6 6.12 6.40 25.43; Pb12 7.02 4.19 24.25; Ge20 5.55 2.73 22.57; Ge22 8.47 5.64 22.46"}, {"state": "Pb in the third atomic layer (between the dimer rows)", "formula": "PbGe₁₁₁H₁₆Cl₈", "forms_relaxed_by_dft": 1, "bonded_neighbours_Å": {"Pb20": "Ge9 2.64, Ge12 2.64, Ge26 2.66, Ge27 2.66"}, "loewdin_charges_e": {"Pb20": 0.2, "mean of all atoms": 0.03}, "gap_eV": {"r²SCAN+rVV10": 0.95, "HSE06-D3(BJ)": 1.32}, "band_edges_from_the_vacuum_eV": {"r²SCAN+rVV10": {"highest_filled": -6.11, "lowest_empty": -5.16}, "HSE06-D3(BJ)": {"highest_filled": -6.34, "lowest_empty": -5.02}}, "dipole_e_Å": -1.02, "positions_Å": "Ge9 4.07 1.24 24.13; Ge12 7.24 4.42 24.13; Pb20 5.66 2.83 22.73; Ge26 7.15 1.33 21.12; Ge27 4.16 4.33 21.12"}, {"state": "Pb in the third atomic layer (under a dimer row)", "formula": "PbGe₁₁₁H₁₆Cl₈", "forms_relaxed_by_dft": 1, "bonded_neighbours_Å": {"Pb22": "Ge30 2.63, Ge28 2.63, Ge12 2.68, Ge14 2.68"}, "loewdin_charges_e": {"Pb22": 0.14, "mean of all atoms": 0.03}, "gap_eV": {"r²SCAN+rVV10": 0.91, "HSE06-D3(BJ)": 1.27}, "band_edges_from_the_vacuum_eV": {"r²SCAN+rVV10": {"highest_filled": -6.15, "lowest_empty": -5.24}, "HSE06-D3(BJ)": {"highest_filled": -6.37, "lowest_empty": -5.1}}, "dipole_e_Å": -1.05, "positions_Å": "Ge12 7.03 4.20 24.20; Ge14 9.95 7.12 24.20; Pb22 8.49 5.66 22.49; Ge28 10.00 4.15 20.96; Ge30 6.97 7.17 20.96"}, {"state": "Pb in the fourth atomic layer (between the dimer rows)", "formula": "PbGe₁₁₁H₁₆Cl₈", "forms_relaxed_by_dft": 1, "bonded_neighbours_Å": {"Pb27": "Ge38 2.65, Ge35 2.65, Ge21 2.65, Ge20 2.65"}, "loewdin_charges_e": {"Pb27": 0.18, "mean of all atoms": 0.03}, "gap_eV": {"r²SCAN+rVV10": 0.96, "HSE06-D3(BJ)": 1.33}, "band_edges_from_the_vacuum_eV": {"r²SCAN+rVV10": {"highest_filled": -6.13, "lowest_empty": -5.16}, "HSE06-D3(BJ)": {"highest_filled": -6.35, "lowest_empty": -5.02}}, "dipole_e_Å": -1.03, "positions_Å": "Ge20 5.76 2.73 22.81; Ge21 2.73 5.76 22.81; Pb27 4.24 4.24 21.25; Ge35 2.76 2.76 19.62; Ge38 5.72 5.72 19.62"}, {"state": "Pb in the fourth atomic layer (under a dimer row)", "formula": "PbGe₁₁₁H₁₆Cl₈", "forms_relaxed_by_dft": 1, "bonded_neighbours_Å": {"Pb30": "Ge38 2.62, Ge40 2.62, Ge22 2.62, Ge24 2.62"}, "loewdin_charges_e": {"Pb30": 0.17, "mean of all atoms": 0.03}, "gap_eV": {"r²SCAN+rVV10": 0.92, "HSE06-D3(BJ)": 1.29}, "band_edges_from_the_vacuum_eV": {"r²SCAN+rVV10": {"highest_filled": -6.15, "lowest_empty": -5.22}, "HSE06-D3(BJ)": {"highest_filled": -6.37, "lowest_empty": -5.08}}, "dipole_e_Å": -1.05, "positions_Å": "Ge22 8.60 5.55 22.56; Ge24 5.55 8.59 22.56; Pb30 7.07 7.07 21.06; Ge38 5.52 5.52 19.64; Ge40 8.63 8.63 19.64"}, {"state": "Pb in the sixth atomic layer", "formula": "PbGe₁₁₁H₁₆Cl₈", "forms_relaxed_by_dft": 1, "bonded_neighbours_Å": {"Pb44": "Ge52 2.63, Ge36 2.64, Ge38 2.64, Ge54 2.64"}, "loewdin_charges_e": {"Pb44": 0.17, "mean of all atoms": 0.03}, "gap_eV": {"r²SCAN+rVV10": 0.93, "HSE06-D3(BJ)": 1.3}, "band_edges_from_the_vacuum_eV": {"r²SCAN+rVV10": {"highest_filled": -6.12, "lowest_empty": -5.19}, "HSE06-D3(BJ)": {"highest_filled": -6.35, "lowest_empty": -5.05}}, "dipole_e_Å": -1.03, "positions_Å": "Ge36 8.56 2.69 19.86; Ge38 5.52 5.73 19.86; Pb44 7.05 4.22 18.33; Ge52 5.56 2.73 16.77; Ge54 8.59 5.76 16.84"}, {"state": "Pb in the ninth atomic layer", "formula": "PbGe₁₁₁H₁₆Cl₈", "forms_relaxed_by_dft": 1, "bonded_neighbours_Å": {"Pb70": "Ge59 2.63, Ge76 2.63, Ge77 2.63, Ge62 2.64"}, "loewdin_charges_e": {"Pb70": 0.17, "mean of all atoms": 0.03}, "gap_eV": {"r²SCAN+rVV10": 0.94, "HSE06-D3(BJ)": 1.3}, "band_edges_from_the_vacuum_eV": {"r²SCAN+rVV10": {"highest_filled": -6.13, "lowest_empty": -5.19}, "HSE06-D3(BJ)": {"highest_filled": -6.35, "lowest_empty": -5.05}}, "dipole_e_Å": -1.03, "positions_Å": "Ge59 4.14 4.14 15.60; Ge62 7.18 7.18 15.64; Pb70 5.67 5.67 14.10; Ge76 7.18 4.15 12.57; Ge77 4.15 7.17 12.57"}]}, "run_times": ["r²SCAN+rVV10 relaxation in our DFT code, with the learned potential PET-MAD choosing the steps, 8 runs (136 atoms): 161 to 402 s each on 16 vCPUs (AMD EPYC, Intel Xeon).", "r²SCAN+rVV10 single point in our DFT code, with a search for lower electronic states, 8 runs (136 atoms): 454 to 1,397 s each on 16 vCPUs (AMD EPYC, Intel Xeon, Intel Xeon 6975P-C, Intel Xeon Platinum 8259CL).", "rev-vdW-DF2 single point in our DFT code, with a search for lower electronic states, 8 runs (136 atoms): 299 to 1,539 s each on 16 vCPUs (AMD EPYC, Intel Xeon, Intel Xeon 6975P-C, Intel Xeon Platinum 8488C).", "RPBE single point in our DFT code, with a search for lower electronic states, 8 runs (136 atoms): 248 to 918 s each on 16 vCPUs (AMD EPYC, AMD EPYC 9755, Intel Xeon, Intel Xeon 6975P-C).", "HSE06-D3(BJ) single point in our DFT code, with a search for lower electronic states, 8 runs (136 atoms): 38 to 48 s each on one H100."]}